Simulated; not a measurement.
{"formula": "MgNi3(P2O7)2", "space_group": "P2_1/c", "property": "relaxed structure and formation energy", "method": {"name": "r²SCAN+U (U = 2.4 eV on Ni)", "program": "dft", "known_error": "On oxides and halides with a U in our tests, it missed measured formation enthalpies by 0.03 eV per atom and volumes by 1% on average. Its competing phases and elements may have used any of our builds. Put on one zero, their energies agreed within 0.13 meV per atom in nine of ten, but about one magnetic run in fifty ended in another state."}, "notes": ["The hull is built from a list of measured and predicted phases of these elements, in the same method. Most of those were relaxed by a learned potential and then loosely by DFT, which in a few left the potential's cell as it was.", "The energies of the metals with a U, and of O₂, F₂ and Cl₂, each have a shift that is fitted to measured formation enthalpies.", "A label such as Ni1 counts that element's sites, in the structure's order.", "The formation energy is relative to hcp Mg, Ni's fitted energy, black P (measured enthalpies usually start from red P or else from white P, which lies higher) and O₂'s fitted energy.", "In our tests on oxides of divalent Mn or Ni, the gap in r²SCAN with a U was mostly too narrow, by up to 1.8 eV.", "r²SCAN+U can choose the wrong magnetic order, or give one to a crystal that really has none."], "structure": {"cell": {"a": 7.181, "b": 7.33, "c": 9.533, "beta": 113.33}, "sites": [["Mg", "2a", 0, 0, 0], ["Ni", "2b", 0.5, 0, 0], ["Ni", "4e", 0.3191, 0.1295, 0.4798], ["P", "4e", 0.086, 0.0914, 0.6981], ["P", "4e", 0.3655, 0.7029, 0.1855], ["O", "4e", 0.1213, 0.2366, 0.5979], ["O", "4e", 0.1281, 0.5489, 0.8238], ["O", "4e", 0.1597, 0.5989, 0.1565], ["O", "4e", 0.218, 0.1235, 0.8698], ["O", "4e", 0.3026, 0.618, 0.5992], ["O", "4e", 0.4767, 0.5815, 0.1148], ["O", "4e", 0.4717, 0.7123, 0.3587]], "relaxed_in": "r²SCAN+U (U = 2.4 eV on Ni)", "before_relaxation": {"source": "a calculated one from the Materials Project", "space_group": "P2_1/c", "cell": {"a": 7.265, "b": 7.498, "c": 9.486, "beta": 112.36}, "sites": [["Mg", "2a", 0, 0, 0], ["Ni", "2b", 0.5, 0, 0], ["Ni", "4e", 0.3145, 0.1284, 0.477], ["P", "4e", 0.0886, 0.077, 0.7042], ["P", "4e", 0.369, 0.7067, 0.1872], ["O", "4e", 0.1146, 0.213, 0.5932], ["O", "4e", 0.1197, 0.5307, 0.8068], ["O", "4e", 0.165, 0.613, 0.1705], ["O", "4e", 0.2199, 0.1213, 0.8741], ["O", "4e", 0.3064, 0.6173, 0.5994], ["O", "4e", 0.4682, 0.5824, 0.1091], ["O", "4e", 0.4838, 0.7152, 0.36]]}}, "values": {"formation_energy_eV_per_atom": -2.252, "energy_above_hull_meV_per_atom": 40, "band_gap_eV": 4.06, "gap_is_direct": false, "least_direct_gap_eV": 4.07, "density_g_per_cm3": 3.95, "volume_Å3_per_atom": 10.47, "magnetic_order": "antiferromagnetic", "kind_of_order_is_decided_in_this_method": true, "net_moment_μB_per_formula_unit": 0.0, "dimensions_of_bonding": 3, "is_polar": false, "nearest_neighbours_Å": {"P–O": 1.5, "Ni–O": 2.01, "Mg–O": 2.17}, "neighbours": {"Mg": "8 O (4 at 2.17 to 2.18, 2 at 2.52 and 2 at 2.87 Å) [2 more O at 3.29 Å]", "Ni1 and Ni2": "6 O at 2.01 to 2.27 Å [NiO₆ octahedron, uneven bonds, angles 78 to 104°]", "P1 and P2": "4 O at 1.50 to 1.60 Å", "O1 and O5": "1 P at 1.52 Å, 1 Mg at 2.17 to 2.18 Å and 1 Ni at 2.17 to 2.27 Å", "O2": "1 P at 1.50 Å, 1 Ni at 2.05 Å (P–O–Ni 126°) and 1 Mg at 2.87 Å", "O3": "2 P at 1.59 and 1.60 Å (139° apart)", "O4": "1 P at 1.55 Å, 2 Ni at 2.07 and 2.11 Å and 1 Mg at 2.52 Å", "O6 and O7": "1 P at 1.52 Å and 2 Ni at 2.01 to 2.04 Å"}, "shortest_distances_of_other_pairs_Å": {"Ni–Ni": 2.98, "Mg–Ni": 3.59}, "lowest_mixture_of_other_formulas": [{"formula": "Ni2P2O7", "space_group": "P2_1/c", "share_of_atoms": 0.75, "formation_energy_eV_per_atom": -2.1, "structure_is_from": "the Materials Project"}, {"formula": "Mg2P2O7", "space_group": "P2_1/c", "share_of_atoms": 0.25, "formation_energy_eV_per_atom": -2.866, "structure_is_from": "the Materials Project"}], "energy_above_that_mixture_meV_per_atom": 40}, "notes_on_the_results": {"notes": ["DFT reaches this structure both by itself and after a learned potential has taken the relaxation's first steps. No distortion of lower symmetry was looked for, except any that an order of spins or orbitals brings, so the crystal may be unstable against one.", "Through its 8 O, Mg shares edges with 4 Ni and 2 P, and corners with 2 Ni and 4 P. Through its 6 O, Ni1 shares edges with 2 Mg and 2 Ni, and corners with 6 P. Through its 6 O, Ni2 shares edges with 1 Mg and 2 Ni, and corners with 1 Mg and 6 P. Through its 4 O, P1 shares an edge with 1 Mg, and corners with 1 Mg, 4 Ni and 1 P (P–O–P 139°). Through its 4 O, P2 shares corners with 1 Mg, 5 Ni and 1 P (P–O–P 139°).", "No other structure of this formula was found to lie lower.", "Occupations of the d shells' natural orbitals, out of 1 for each spin, with U = 2.4 eV on Ni: Ni1, majority 1.00 × 4, 0.99 and minority 1.00 × 3, 0.13, 0.11; Ni2, majority 1.00 × 4, 0.99 and minority 1.00 × 3, 0.13, 0.11.", "The band gap is indirect, from a point near k = (0.36, 0.22, 0.02) to the zone-boundary point k = (0.5, 0, −0.5). The least direct gap lies at a point near k = (0.36, 0.24, 0). Here k is in the reciprocal axes of the conventional cell."]}, "run_times": {"relaxation_and_ground_state": ["The learned potential PET-OMat, first guess at the structure, which DFT may not use (44 atoms): 15 s on 4 vCPUs (Intel Xeon).", "r²SCAN+U single point, 24 runs (spin-polarised): from 9 s (44 atoms, 18 k-points, light settings) to 87 s (44 atoms, 90 k-points) on 16 vCPUs (AMD EPYC), summing to 8.0 min.", "r²SCAN+U single point (44 atoms, 18 k-points, light settings): 17 s on 4 vCPUs (AMD EPYC).", "r²SCAN+U relaxation, 2 runs (44 atoms, spin-polarised): 23 s (18 k-points, 6 steps) and 36 s (24 k-points, 7 steps) on 16 vCPUs (AMD EPYC).", "r²SCAN+U single point with band energies, 2 runs (44 atoms, 90 k-points, spin-polarised): 75 s (bands at 70 k-points) and 2.0 min (bands at 119 k-points) on 16 vCPUs (AMD EPYC).", "Together these used 3.3 vCPU-hours."]}}